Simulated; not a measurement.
{"formula": "Ta4Mn5Al", "space_group": "P4/mmm", "property": "Bader charges", "method": {"name": "r²SCAN, with Bader's analysis of the density", "program": "our DFT code", "known_error": "In our tests on over 100 crystals, our DFT code's and VASP's mean charges of an element differed by 0.01 e in the median, and by about 0.3 e at most, in perchlorates, where our DFT code's match a calculation with all the electrons."}, "notes": ["Sites are numbered by element in the order of the structure's list, and are given only where an element's atoms differ by 0.05 e or more.", "A Bader charge is not an oxidation state: in a salt it's usually smaller, and in an alloy it also counts how the atoms share the space.", "Our own script averages the atoms' charges, and gives any maximum of the density on a bond between two like atoms of a non-metal or metalloid to those atoms.", "Electrons between the atoms, as in an electride, count as an atom's unless the density has a maximum there.", "The values leave out spin–orbit coupling.", "The remaining notes are on the crystal's structure and ground state.", "r²SCAN can give a metal moments that are too large, or that the real one lacks, and can choose the wrong order.", "r²SCAN's large moments on Mn made several metals' volumes over 5% too large in our tests."], "structure": {"cell": {"a": 3.054, "c": 15.536}, "sites": [["Ta", "2g", 0, 0, 0.0975], ["Ta", "2g", 0, 0, 0.2932], ["Mn", "1c", 0.5, 0.5, 0], ["Mn", "2h", 0.5, 0.5, 0.1969], ["Mn", "2h", 0.5, 0.5, 0.4007], ["Al", "1b", 0, 0, 0.5]], "relaxed_in": "r²SCAN", "starting_structure": "a calculated one from the Alexandria database"}, "values": {"mean_charges_e": {"Ta": 0.66, "Mn": -0.6, "Al": 0.35}, "charges_of_unlike_sites_e": {"Ta1": 0.74, "Ta2": 0.57, "Mn1": -0.76, "Mn2": -0.74, "Mn3": -0.37}, "mean_basin_volumes_Å3": {"Ta": 15.1, "Mn": 14.3, "Al": 13.1}}, "ground_state": {"method": "r²SCAN", "program": "our DFT code", "energy_above_hull_meV_per_atom": 54, "magnetic_order": "ferromagnetic"}, "run_times": {"this_property": ["Our DFT code, r²SCAN single point with Bader charges (10 atoms, 576 k-points, spin-polarised): 91 s on 4 vCPUs (AMD EPYC)."]}}